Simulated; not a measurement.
{"formula": "SiC", "space_group": "R3m", "property": "Seebeck coefficient against doping and temperature", "of": {"carriers": "holes"}, "method": {"name": "Boltzmann equation at a constant relaxation time, on HSE06's bands with spin–orbit coupling, as our own script fitted them to its levels and r²SCAN's", "program": "Our DFT code and BoltzTraP2 26.3.1"}, "notes": ["BoltzTraP2 interpolated the bands from 269 k-points that symmetry leaves distinct, and misses further points near the edges by about 5 meV.", "Each mass is that of one parabolic band with as many holes and the same conductivity or Seebeck coefficient.", "The values without an axis are for grains of all orientations side by side.", "While one sign of carrier conducts, the coefficient depends on how the relaxation time changes with energy, and not on its length. The second set of values has scattering in proportion to the density of states, which in doped crystals missed measurements by more, nearly always falling short, and sometimes had the wrong sign.", "Doping only moves the Fermi level in the static crystal's bands, which is crude at 10²¹ per cm³. Phonon drag and polarons are left out, and whether the crystal can be so doped or so heated isn't calculated.", "The remaining notes are on the crystal's structure and ground state.", "The gap in r²SCAN is typically 20 to 30% too narrow, by our tests."], "caution": "Some of these results are doubtful; see the notes after them.", "structure": {"cell": {"a": 3.078, "c": 37.775}, "sites": [["Si", "3a", 0, 0, 0], ["Si", "3a", 0, 0, 0.1334], ["Si", "3a", 0, 0, 0.2668], ["Si", "3a", 0, 0, 0.5334], ["Si", "3a", 0, 0, 0.7334], ["C", "3a", 0, 0, 0.05], ["C", "3a", 0, 0, 0.1833], ["C", "3a", 0, 0, 0.3167], ["C", "3a", 0, 0, 0.5835], ["C", "3a", 0, 0, 0.7835]], "relaxed_in": "r²SCAN", "starting_structure": "a calculated one from the Materials Project"}, "values": {"net_doping_per_cm3": [1e+18, 1e+19, 1e+20, 1e+21], "seebeck_coefficient_microvolt_per_K": {"300 K": [603, 405, 214, 62], "600 K": [687, 488, 292, 113], "900 K": [734, 536, 339, 152]}, "seebeck_coefficient_with_scattering_by_density_of_states_microvolt_per_K": {"300 K": [547, 351, 170, 40], "600 K": [640, 442, 248, 81], "900 K": [689, 491, 295, 115]}, "seebeck_coefficient_by_axis_microvolt_per_K": {"a": {"300 K": [600, 403, 212, 63], "600 K": [687, 489, 293, 117], "900 K": [738, 540, 343, 160]}, "c": {"300 K": [608, 411, 220, 60], "600 K": [686, 487, 290, 103], "900 K": [724, 526, 328, 135]}}, "conductivity_over_relaxation_time_1e18_per_ohm_m_s": {"300 K": [0.024, 0.24, 2.4, 25], "600 K": [0.025, 0.25, 2.5, 24], "900 K": [0.024, 0.24, 2.4, 23]}, "conductivity_over_relaxation_time_by_axis_1e18_per_ohm_m_s": {"a": {"300 K": [0.025, 0.25, 2.5, 26], "600 K": [0.026, 0.26, 2.6, 25], "900 K": [0.025, 0.25, 2.5, 25]}, "c": {"300 K": [0.021, 0.21, 2.2, 23], "600 K": [0.023, 0.23, 2.3, 22], "900 K": [0.022, 0.22, 2.2, 20]}}, "fermi_level_below_the_valence_band_top_eV": {"300 K": [-0.11, -0.05, 0.02, 0.16], "600 K": [-0.28, -0.16, -0.03, 0.15], "900 K": [-0.47, -0.29, -0.1, 0.13]}, "conductivity_mass_in_electron_masses": {"300 K": [1.2, 1.2, 1.2, 1.1], "600 K": [1.1, 1.1, 1.1, 1.2], "900 K": [1.2, 1.2, 1.2, 1.2]}, "seebeck_mass_in_electron_masses": {"300 K": [2.3, 2.3, 2.3, 2.1], "600 K": [2.2, 2.2, 2.2, 2.1], "900 K": [2.1, 2.2, 2.1, 2.1]}, "highest_power_factor_over_relaxation_time_1e10_W_per_m_K2_s": {"300 K": 13, "600 K": 33, "900 K": 54}, "doping_at_that_power_factor_per_cm3": {"300 K": 3e+20, "600 K": 6e+20, "900 K": 1e+21}, "seebeck_coefficient_at_that_power_factor_microvolt_per_K": {"300 K": 135, "600 K": 150, "900 K": 152}, "gap_of_these_bands_eV": 2.85}, "ground_state": {"method": "r²SCAN", "program": "our DFT code", "energy_above_hull_meV_per_atom": 0, "magnetic_order": "none"}, "notes_on_the_results": {"notes": ["The bands are r²SCAN's, corrected by a fit to HSE06's own levels at 58 k-points. Near the edges the fit misses a point that is left out of it by about 1 meV, on average.", "The bands have a gap of 2.85 eV, against a gap of 2.32 eV in r²SCAN with spin–orbit coupling.", "Within 0.3 eV of their top, the valence bands have maxima at Γ (one valley, shared by 2 bands), at Γ (one valley, with one spin, 0.05 eV lower) and at the zone-boundary point k = (0, 0, 1.5) (one valley, shared by 2 bands, 0.17 eV lower). Here k is in the reciprocal axes of the conventional cell. Valleys with a barrier of under 15 meV between them count as one. Where the coupling parts the spins, a valley that is named for a point may lie beside it.", "The highest power factor is sought among the dopings of 10¹⁷ to 10²¹ per cm³ that give the coefficient the carriers' own sign, and leave the Fermi level within 0.5 eV of the gap. At 900 K it is still rising at one of those limits.", "The remaining notes are on the crystal's structure and ground state.", "Another structure of this formula is level with the crystal within the error of its estimate. The estimate rests on a stored DFT result in VASP's r²SCAN, shifted by a fit to the scale of our DFT code's r²SCAN. Only the shift depends on a structure that a learned potential relaxed."], "on_the_method": {"known_error": "In our only tests with gaps over 1 eV in r²SCAN, on three oxides and TiCoSb, whose gaps reach 2.2 eV, it fell short of all 14 measured coefficients, typically by a third."}}, "run_times": {"this_property": ["Our DFT code, r²SCAN+SOC single point with band energies, 3 runs (10 atoms, 121 k-points): from 8 s (bands at 40 k-points) to 19 s (bands at 126 k-points) on 16 vCPUs (AMD EPYC), summing to 43 s.", "Our DFT code, r²SCAN+SOC single point with band energies, 2 runs (10 atoms, 121 k-points): 7 s (bands at 10 k-points) and 9 s (bands at 15 k-points) on 4 vCPUs (AMD EPYC).", "Gaussian-process model of a hybrid's correction to the bands, 3 runs: 1 s each on 4 vCPUs (Intel Xeon), summing to 3 s.", "Our DFT code, HSE06+SOC single point with band energies, 2 runs (10 atoms, 64 k-points, light settings): 60 s (bands at 28 k-points) and 73 s (bands at 20 k-points) on 16 vCPUs (AMD EPYC).", "BoltzTraP2, band interpolation and Boltzmann transport (10 atoms, 26 bands, 269 irreducible k-points): 10 s on 4 vCPUs (Intel Xeon).", "BoltzTraP2, band interpolation and search for valleys (10 atoms, 26 bands, 269 irreducible k-points): 8 s on 4 vCPUs (Intel Xeon).", "Together these used 49 vCPU-minutes."]}}